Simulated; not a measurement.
{"formula": "C15H21Br3", "space_group": "R3", "property": "band gap", "method": {"name": "HSE06, without phonons or spin–orbit coupling, but for the values that name the coupling", "program": "dft", "known_error": "In our tests on crystals of molecules or rare-gas atoms, HSE06's gap was 2 to 4.6 eV narrower than our G₀W₀'s and 3.8 narrower than one measured band gap, though 0.3 above one edge of absorption."}, "notes": ["Coordinates of k are in the reciprocal axes of the conventional cell."], "structure": {"cell": {"a": 16.324, "c": 5.176}, "sites": [["C", "9b", 0.0174, 0.0931, 0], ["C", "9b", 0.0357, 0.1917, 0.01], ["C", "9b", 0.0937, 0.0761, 0.9968], ["C", "9b", 0.1402, 0.7071, 0.9291], ["C", "9b", 0.1756, 0.7026, 0.658], ["H", "9b", 0.0194, 0.8041, 0.8781], ["H", "9b", 0.024, 0.8113, 0.3721], ["H", "9b", 0.103, 0.2415, 0.0961], ["H", "9b", 0.0783, 0.716, 0.9174], ["H", "9b", 0.1342, 0.4472, 0.7654], ["H", "9b", 0.195, 0.7662, 0.0394], ["H", "9b", 0.1957, 0.7685, 0.5556], ["Br", "9b", 0.0442, 0.2459, 0.6561]], "relaxed_in": "r²SCAN+rVV10", "starting_structure": "a measured one from the Crystallography Open Database"}, "values": {"band_gap_eV": 4.48, "gap_type": "indirect", "valence_top_at": "zone-boundary point k = (0.5, 0, 0.5)", "conduction_bottom_at": "zone-boundary point k = (0, 1, 0.5)", "least_direct_gap_eV": 4.52, "least_direct_gap_at": "zone-boundary point k = (0.5, 0, 0.5)", "band_gap_with_spin_orbit_eV": 4.47}, "ground_state": {"method": "r²SCAN+rVV10", "program": "dft", "energy_above_hull_meV_per_atom": 76, "band_gap_eV": 3.72, "magnetic_order": "none"}, "notes_on_the_results": {"notes": ["The gap with spin–orbit coupling is HSE06's, less the 0.01 eV that the coupling takes from the gap in r²SCAN on this structure.", "The remaining notes are on the crystal's structure and ground state.", "Its volume ends 6% smaller than in the measured structure from which it began. The calculation leaves out thermal and zero-point expansion."]}, "run_times": {"this_property": ["HSE06 single point (39 atoms, 16 k-points): 17 s on 16 vCPUs (AMD EPYC).", "r²SCAN single point (39 atoms, 28 k-points): 14 s on 4 vCPUs (AMD EPYC).", "r²SCAN single point (39 atoms, 112 k-points): 11 s on 16 vCPUs (AMD EPYC).", "r²SCAN single point with band energies, 2 runs (39 atoms, 28 k-points): 8 s (bands at 13 k-points) and 12 s (bands at 28 k-points) on 16 vCPUs (AMD EPYC).", "r²SCAN+SOC single point with band energies (39 atoms, 28 k-points, with a search for the band edges over many further k-points): 50 s on 16 vCPUs (AMD EPYC).", "Together these used 27 vCPU-minutes.", "Of these, the runs added for a study of the band edges with spin–orbit coupling (methods run: r²SCAN, r²SCAN+SOC) used 23 vCPU-minutes.", "A calculation may also rest on runs that weren't added for it."]}}